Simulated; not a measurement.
{"property": "core-level binding energies and their shifts (XPS)", "surface": "bare TiN(100)", "species": "tBuCOOH (pivalic acid), adsorbed whole. 2 of its O are each bonded to 1 Ti of the surface; 1 of its C is bonded to 1 N of the surface.", "structure_from": "r²SCAN+rVV10 in our DFT code relaxed it, after a search with a learned potential. It's the lowest structure found in which the adsorbate stays whole, but the search also met a lower product of a reaction. In that functional it lies at -1.31 eV from the clean slab and the free adsorbate.", "series": ["Core levels after adsorption of the carboxylic acids, RCOOH, on bare TiN(100), changing the group R", "Core levels after adsorption of tBuCOOH on the metals, nitrides and oxides that meet in selective deposition, changing the surface"], "slab": "The slab was cut from the bulk crystal, with 4 atomic layers. The lowest 2 are held at the bulk's places. Here its cell has 52 Ti, 52 N, 5 C, 2 O and 10 H in all, on 1.16 nm², which makes 0.86 of the added species per nm².", "definition": "A binding energy is the energy that takes one electron out of that atom's core shell, with the other electrons relaxed and the nuclei held, as in the main line of an X-ray photoelectron spectrum (XPS). It counts from the Fermi level. For a shift from a gas, the clean face's work function is added. A shift is this line less the other, so that a positive one is a higher binding energy. Its initial-state part is the change in the depth of the shell's Kohn–Sham level without a hole, and its final-state part is the rest, which is negative where the hole is better screened. Satellites, multiplets and vibrations are left out.", "method": "Plane-wave PAW DFT in VASP 6.6.1, in r²SCAN, RPBE and PBEsol, all on that one structure, with a cutoff of 450 eV, real-space projectors, Gaussian smearing of 0.15 eV, a Γ-centred 3×3 mesh, and the Coulomb kernel cut off across the vacuum. The PAW files are Ti_sv, N_GW, C, O and H. Each energy is the difference of two self-consistent total energies, with and without the hole (ΔSCF). The hole is spherical and has no spin, and the rest of the core is frozen. The runs have no spin. The electron goes to the Fermi level. Our own classical correction, for a charge and its mirror image with the calculated dipole, takes out the repulsion of the hole's periodic images. Charges are Bader's, from critic2, and count the hole's own. They're only a rough guide to a shift, since a hole makes its atom's basin swell, and the border between two atoms of one element moves easily. So a species' gain of Bader electrons overstates what the hole draws from the slab, most of all where its atom is bonded to the surface. A bond here is a distance within about 0.4 Å of the sum of two covalent radii.", "scale": "The calculation gives only differences, so each functional is made to match one measured line of each element, which no shift depends on: O 1s at 539.9 eV in H2O gas (as given by Ozaki et al., 2016); C 1s at 290.84 eV in CH4 gas (as given by Wang and Chong, 2025); Ti 2p3/2 at 453.8 eV from the Fermi level in titanium (as given by the X-Ray Data Booklet); N 1s at 405.52 eV in NH3 gas (as given by Jana and Herbert, 2023).", "known_errors": "Our lab check was on faces of metals, clean and with atoms or small molecules. r²SCAN missed 19 measured shifts of the substrate's own top atoms by 0.07 eV on average, or 20% of their mean size (RPBE by 0.06 eV and PBEsol by 0.06 eV), and by 0.1 at most, and had the right sign in 15 of the 15 of 0.2 eV or more. It missed 34 binding energies by 0.20 eV on average, or 0.05% (RPBE by 0.26 eV and PBEsol by 0.27 eV), and by 0.7 at most. In a change of those from one species or surface to another it missed by 0.29 eV, or 23% of the changes' mean size. That met our own marks. It had no case like this one, with such a species on this sort of substrate, so these values' errors may be larger. The scale of Ti is set in a metallic crystal, and carries over to other materials less well. On such scales r²SCAN's binding energies of gases were off from measurements by -0.1 to +0.1 eV for Sn, -1.2 to -0.3 eV for Ti, -1.1 to -0.3 eV for Cr, +0.3 to +0.4 eV for Fe and +0.2 to +0.9 eV for Co (at most 0.3%), and no other element was tested. A distance between such a line and another element's has that error too, and shifts between like compounds should be surer. On the molecules by which we chose the PAW files, r²SCAN's shifts differed on average from those of all-electron PySCF, whose whole core relaxes, by 0.03 eV for O (2%; 8 molecules; 0.05 eV in the final-state part alone), 0.05 eV for C (1%; 10 molecules; 0.03 eV in the final-state part alone), 0.09 eV for Ti (3%; 3 molecules; 0.10 eV in the final-state part alone) and 0.04 eV for N (1%; 8 molecules; 0.02 eV in the final-state part alone). In tests on Al, Cu or Ru, a line moved by 0.02 eV on average and 0.07 at most with the holes twice as far apart, at the same coverage (6 holes, in PBEsol); by 0.01 eV on average and 0.02 at most with a finer k-mesh (6 holes, in PBEsol); by 0.04 eV on average and 0.14 at most with a cutoff of 600 eV and exact projectors (6 holes, in r²SCAN). At the top of a tall species the holes' distance moved one by 0.11 eV. No thicker slab of a metal was tested. No shift of a surface species from a free molecule was checked against measurements, and such a one also has the error of the face's vacuum level. The lines are for this coverage, and include the field of the species in the other cells. In three PBEsol tests outside metals, a quarter of the coverage moved a line by 0.14 to 0.37 eV, or 14 to 27% of the species' change to the vacuum level. A line also depends on its structure: bonds 0.02 Å shorter moved one molecule's Hf 4f by 0.22 eV.", "substrate": {"about": "Its own lines are of a hole in a supercell of 128 atoms of the bulk crystal, at the slab's calculated lattice. The scales' crystals have lattices of their own, so even a pure metal's line can differ a little from the one that sets its scale.", "binding_energy_eV": {"Ti 2p3/2": {"r²SCAN": 454.73, "RPBE": 454.75, "PBEsol": 454.76}, "N 1s": {"r²SCAN": 397.22, "RPBE": 397.22, "PBEsol": 397.43}}, "clean_face's_work_function_eV": {"r²SCAN": 2.71, "RPBE": 2.63, "PBEsol": 2.91}, "work_function_with_the_species_in_r²SCAN_eV": 2.72}, "lines": [{"line": "O 1s", "atom": "O1", "which_is": "O in tBuCOOH, bonded to C, and to Ti of the surface", "atoms_like_it_with_itself": 1, "bond_lengths_ang": {"C": [1.34], "surface Ti": [1.98]}, "height_over_the_clean_face's_outermost_heavy_atom_ang": 1.9, "doubt": "With a hole in every cell the work function is under 2 eV, so the species probably draws too many electrons. In one such test, putting the holes twice as far apart cut those by 30%, and the line by 0.11 eV.", "binding_energy_eV": {"r²SCAN": 531.33, "RPBE": 531.22, "PBEsol": 531.35}, "shifts": [{"from": "free tBuCOOH's O bonded to C", "eV": {"RPBE": -3.88, "PBEsol": -3.66}, "initial-state_part_in_r²SCAN_eV": -0.96, "final-state_part_in_r²SCAN_eV": -2.84}], "in_r²SCAN": {"bader_charge_without_and_with_the_hole_e": [-1.24, -0.74], "species'_gain_of_bader_electrons_with_the_hole": 0.54, "correction_for_the_hole's_images_already_included_eV": -0.03}}, {"line": "C 1s", "atom": "C2", "which_is": "C in tBuCOOH, bonded to 2 O and C, and to N of the surface", "atoms_like_it_with_itself": 1, "bond_lengths_ang": {"O": [1.34, 1.56], "C": [1.55], "surface N": [1.48]}, "height_over_the_clean_face's_outermost_heavy_atom_ang": 1.8, "doubt": "With a hole in every cell the work function is under 2 eV, so the species probably draws too many electrons. In one such test, putting the holes twice as far apart cut those by 30%, and the line by 0.11 eV.", "binding_energy_eV": {"r²SCAN": 288.58, "RPBE": 288.37, "PBEsol": 288.44}, "shifts": [{"from": "free tBuCOOH's C bonded to 2 O and C", "eV": {"r²SCAN": -3.29, "RPBE": -3.31, "PBEsol": -3.16}, "initial-state_part_in_r²SCAN_eV": -0.2, "final-state_part_in_r²SCAN_eV": -3.09}], "in_r²SCAN": {"bader_charge_without_and_with_the_hole_e": [1.3, 0.21], "species'_gain_of_bader_electrons_with_the_hole": 0.95, "correction_for_the_hole's_images_already_included_eV": -0.02}}, {"line": "O 1s", "atom": "O3", "which_is": "O in tBuCOOH, bonded to H and C, and to Ti of the surface", "atoms_like_it_with_itself": 1, "bond_lengths_ang": {"H": [0.97], "C": [1.56], "surface Ti": [2.13]}, "height_over_the_clean_face's_outermost_heavy_atom_ang": 2.0, "binding_energy_eV": {"r²SCAN": 533.2, "RPBE": 533.04, "PBEsol": 533.11}, "shifts": [{"from": "free tBuCOOH's O bonded to H and C", "eV": {"r²SCAN": -3.91, "RPBE": -4.01, "PBEsol": -3.81}, "initial-state_part_in_r²SCAN_eV": -0.98, "final-state_part_in_r²SCAN_eV": -2.93}], "in_r²SCAN": {"bader_charge_without_and_with_the_hole_e": [-1.16, null], "species'_gain_of_bader_electrons_with_the_hole": 0.55, "correction_for_the_hole's_images_already_included_eV": -0.02}}, {"line": "C 1s", "atom": "C4", "which_is": "C in tBuCOOH, bonded to 3 H and C", "atoms_like_it_with_itself": 1, "bond_lengths_ang": {"H": [1.09, 1.09, 1.09], "C": [1.53]}, "height_over_the_clean_face's_outermost_heavy_atom_ang": 4.3, "doubt": "With a hole in every cell the work function is under 2 eV, so the species probably draws too many electrons. In one such test, putting the holes twice as far apart cut those by 30%, and the line by 0.11 eV. The hole draws much of an electron from the slab, although it lies over 4 Å above the surface. That state may be weak in a spectrum, whose main line would then lie higher.", "binding_energy_eV": {"r²SCAN": 286.13, "RPBE": 285.96, "PBEsol": 285.96}, "shifts": [{"from": "free tBuCOOH's C bonded to 3 H and C (the mean of 3 such atoms, at 290.60 eV in r²SCAN, which lie from 290.44 to 290.69)", "eV": {"r²SCAN": -1.76, "RPBE": -1.97, "PBEsol": -1.76}, "initial-state_part_in_r²SCAN_eV": -0.38, "final-state_part_in_r²SCAN_eV": -1.38}], "in_r²SCAN": {"bader_charge_without_and_with_the_hole_e": [-0.01, -1.18], "species'_gain_of_bader_electrons_with_the_hole": 0.65, "correction_for_the_hole's_images_already_included_eV": -0.05}}, {"line": "C 1s", "atom": "C5", "which_is": "C in tBuCOOH, bonded to 3 H and C", "atoms_like_it_with_itself": 2, "bond_lengths_ang": {"H": [1.09, 1.09, 1.1], "C": [1.53]}, "height_over_the_clean_face's_outermost_heavy_atom_ang": 2.8, "doubt": "With a hole in every cell the work function is under 2 eV, so the species probably draws too many electrons. In one such test, putting the holes twice as far apart cut those by 30%, and the line by 0.11 eV.", "binding_energy_eV": {"r²SCAN": 285.9, "RPBE": 285.8, "PBEsol": 285.71}, "shifts": [{"from": "free tBuCOOH's C bonded to 3 H and C (the mean of 3 such atoms, at 290.60 eV in r²SCAN, which lie from 290.44 to 290.69)", "eV": {"r²SCAN": -1.99, "RPBE": -2.13, "PBEsol": -2.0}, "initial-state_part_in_r²SCAN_eV": -0.01, "final-state_part_in_r²SCAN_eV": -1.98}], "in_r²SCAN": {"bader_charge_without_and_with_the_hole_e": [-0.03, -1.15], "species'_gain_of_bader_electrons_with_the_hole": 0.46, "correction_for_the_hole's_images_already_included_eV": -0.05}}, {"line": "C 1s", "atom": "C6", "which_is": "C in tBuCOOH, bonded to 4 C", "atoms_like_it_with_itself": 1, "bond_lengths_ang": {"C": [1.53, 1.53, 1.53, 1.55]}, "height_over_the_clean_face's_outermost_heavy_atom_ang": 2.9, "doubt": "With a hole in every cell the work function is under 2 eV, so the species probably draws too many electrons. In one such test, putting the holes twice as far apart cut those by 30%, and the line by 0.11 eV.", "binding_energy_eV": {"r²SCAN": 286.24, "RPBE": 286.19, "PBEsol": 286.19}, "shifts": [{"from": "free tBuCOOH's C bonded to 4 C", "eV": {"r²SCAN": -2.35, "RPBE": -2.42, "PBEsol": -2.32}, "initial-state_part_in_r²SCAN_eV": -0.47, "final-state_part_in_r²SCAN_eV": -1.88}], "in_r²SCAN": {"bader_charge_without_and_with_the_hole_e": [0.08, -0.95], "species'_gain_of_bader_electrons_with_the_hole": 0.47, "correction_for_the_hole's_images_already_included_eV": -0.1}}, {"line": "Ti 2p3/2", "atom": "Ti7", "which_is": "surface Ti bonded to 5 N, and to O of the species", "atoms_like_it_with_itself": 2, "bond_lengths_ang": {"N": [2.02, 2.06, 2.1, 2.16, 2.3], "species O": [2.13]}, "height_over_the_clean_face's_outermost_heavy_atom_ang": -0.1, "binding_energy_eV": {"r²SCAN": 454.83, "RPBE": 454.82, "PBEsol": 454.82}, "shifts": [{"from": "the substrate's own line", "eV": {"r²SCAN": 0.1, "RPBE": 0.07, "PBEsol": 0.06}, "initial-state_part_in_r²SCAN_eV": 0.18, "final-state_part_in_r²SCAN_eV": -0.08}], "in_r²SCAN": {"bader_charge_without_and_with_the_hole_e": [1.87, 1.49], "range_of_the_like_atoms'_initial-state_shifts_from_this_one_eV": [0.0, 0.21], "correction_for_the_hole's_images_already_included_eV": 0.0}}, {"line": "N 1s", "atom": "N8", "which_is": "surface N bonded to 5 Ti, and to C of the species", "atoms_like_it_with_itself": 1, "bond_lengths_ang": {"Ti": [2.19, 2.22, 2.3, 2.34, 2.63], "species C": [1.48]}, "height_over_the_clean_face's_outermost_heavy_atom_ang": 0.4, "binding_energy_eV": {"r²SCAN": 397.44, "RPBE": 397.39, "PBEsol": 397.59}, "shifts": [{"from": "the substrate's own line", "eV": {"r²SCAN": 0.23, "RPBE": 0.17, "PBEsol": 0.16}, "initial-state_part_in_r²SCAN_eV": -0.06, "final-state_part_in_r²SCAN_eV": 0.29}], "in_r²SCAN": {"bader_charge_without_and_with_the_hole_e": [-1.56, -1.34], "correction_for_the_hole's_images_already_included_eV": -0.01}}], "agreement_of_the_functionals": {"shifts_whose_sign_they_agree_on": 7, "shifts_whose_sign_they_disagree_on": 0, "other_shifts_within_0.1_eV_of_zero_in_one_or_more": 1, "their_mean_span": "0.14 eV, or 6% of the shifts' mean size"}, "clean_face's_top_atoms'_binding_energies_in_r²SCAN_eV": ["N bonded to 5 Ti, 0.0 Å deep: 396.83", "Ti bonded to 5 N, 0.2 Å deep: 454.80", "N bonded to 6 Ti, 2.2 Å deep: 397.44", "Ti bonded to 6 N, 2.2 Å deep: 454.55"], "structure": {"about": "In Å, with z along the outward normal. The atoms with lines are numbered, and the rest of the species and the slab's nearest atoms follow.", "cell_ang": [[10.77, 0.0, 0.0], [0.0, 10.77, 0.0], [0.0, 0.0, 22.0]], "atoms": ["O1 0.00 0.00 0.00", "C2 -0.42 1.26 -0.13", "O3 -1.97 1.24 0.08", "C4 -0.29 1.56 2.35", "C5 -0.49 3.58 0.90", "C6 0.10 2.18 1.01", "Ti7 -2.46 1.28 -2.00", "N8 -0.26 1.76 -1.51", "C 1.63 2.22 0.91", "H 0.07 0.53 2.42", "H -1.37 1.57 2.49", "H 0.16 2.14 3.17", "H 2.06 2.68 1.81", "H 2.04 1.22 0.81", "H 1.97 2.87 0.09", "H -1.57 3.55 0.75", "H -0.29 4.15 1.81", "H 0.00 4.17 0.11", "H -2.10 0.35 0.43", "Ti 0.17 -0.51 -1.91", "N -4.43 0.86 -1.91", "N -2.33 1.28 -4.05", "N -2.77 3.36 -1.94", "N -1.95 -0.82 -1.98", "Ti -0.69 3.83 -2.04", "Ti 1.87 2.11 -2.04", "N 1.40 4.19 -1.95", "Ti -0.27 1.68 -4.15", "N 3.87 2.52 -1.92", "N -1.10 5.83 -1.92", "Ti -4.39 0.87 -4.08", "Ti -4.85 2.94 -2.08", "Ti -2.74 3.33 -4.07", "Ti -4.01 -1.23 -2.09", "N 2.23 0.03 -1.96", "Ti -1.91 -0.77 -4.08", "Ti 3.46 4.61 -2.09", "N 0.56 -2.47 -1.91", "Ti 0.98 6.27 -2.09", "N -0.68 3.75 -4.06", "N 1.79 2.10 -4.06", "N 0.14 -0.37 -4.03", "N -4.83 2.93 -4.07"]}, "run_times": ["the ground state of a slab in VASP, in PBEsol and then RPBE and then r²SCAN (121 atoms): 3,261 s on 16 vCPUs (AMD EPYC).", "a core hole of a slab in VASP, in PBEsol and then RPBE and then r²SCAN, 8 runs (121 atoms): 2,023 to 4,432 s each on 16 vCPUs (AMD EPYC, Intel Xeon)."]}